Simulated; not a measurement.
{"formula": "Ru5PdGa6", "space_group": "Immm", "property": "plasma frequency and Fermi velocity", "method": {"name": "r²SCAN", "program": "The DFT code and BoltzTraP2 26.3.1", "known_error": "In our tests on 28 metals, its plasma frequencies missed the measured ones by 13% in the median and were mostly too high, most of all in the magnets Fe and FeSn, at 1.7 and 2.6 times the measured."}, "notes": ["BoltzTraP2 interpolated the bands from 4232 irreducible k-points. The sums over the Fermi surface are at 300 K, without spin–orbit coupling. The plasma frequency is Drude's, unscreened. All electrons are taken to have one mean free path λ, which isn't calculated. Correlations that make electrons heavier are left out."], "structure": {"cell": {"a": 4.247, "b": 6.026, "c": 12.739}, "sites": [["Ru", "2a", 0, 0, 0], ["Ru", "4i", 0, 0, 0.3417], ["Ru", "4j", 0.5, 0, 0.1695], ["Pd", "2d", 0.5, 0, 0.5], ["Ga", "4h", 0, 0.2628, 0.5], ["Ga", "8l", 0, 0.2435, 0.1703]], "relaxed_in": "r²SCAN", "starting_structure": "a calculated one from the Alexandria database"}, "values": {"plasma_frequency_eV": 5.0, "rms_fermi_velocity_1e5_m_per_s": 5.61, "resistivity_times_mean_free_path_1e-16_ohm_m2": 12.0, "lowest_plasma_frequency_eV": 4.51, "highest_plasma_frequency_eV": 5.55, "resistivity_times_mean_free_path_along_best_axis_1e-16_ohm_m2": 10.3, "resistivity_times_mean_free_path_along_worst_axis_1e-16_ohm_m2": 13.8}, "ground_state": {"method": "r²SCAN", "program": "dft", "energy_above_hull_meV_per_atom": 1, "magnetic_order": "none"}, "notes_on_the_results": {"notes": ["The plasma frequency is 5.55 eV along a, 4.88 along b and 4.51 along c, with a root mean square of 5.00. On their own k-mesh, these sums have 0.41 states per eV and atom at the Fermi level.", "The resistivity times λ is 10.3 × 10⁻¹⁶ Ω m² along a, 12.4 along b and 13.8 along c, with a harmonic mean of 12.0."]}, "run_times": {"this_property": ["r²SCAN single point with band energies, 13 runs (12 atoms, 243 k-points): from 9 s (bands at 93 k-points) to 35 s (bands at 1,058 k-points) on 16 vCPUs (AMD EPYC), summing to 5.1 min.", "BoltzTraP2, band interpolation and Boltzmann transport, 4 runs (12 atoms, 7 bands): from 6 s (93 irreducible k-points) to 17 s (1,455 irreducible k-points) on 4 vCPUs (AMD EPYC), summing to 40 s.", "BoltzTraP2, band interpolation and Boltzmann transport (12 atoms, 7 bands, 4,232 irreducible k-points): 66 s on 32 vCPUs (AMD EPYC).", "Together these used 2.0 vCPU-hours."]}}